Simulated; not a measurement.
{"formula": "Hg2CrF2", "space_group": "P4/mbm", "property": "band gap", "method": {"name": "HSE06, without phonons or spin–orbit coupling", "program": "dft", "known_error": "In our tests HSE06 left no gap in two magnets that are measured to have one of about 1 eV or more."}, "notes": ["The calculation keeps the crystal's symmetry, so it could miss a gap that needs orbitals or charges to order, or atoms to pair.", "The remaining notes are on the crystal's structure and ground state.", "Without a U, r²SCAN+rVV10 can turn an insulating oxide or halide with moments into a metal.", "r²SCAN+rVV10 can give a metal moments that are too large, or that the real one lacks, and can choose the wrong order.", "r²SCAN puts the magnetic metals Cr, Fe and Co too low in energy beside many of their compounds, so this crystal's energy above the hull may be too high."], "structure": {"cell": {"a": 5.546, "c": 5.919}, "sites": [["Hg", "4g", 0.1892, 0.6892, 0], ["Cr", "2b", 0, 0, 0.5], ["F", "4h", 0.2642, 0.7642, 0.5]], "relaxed_in": "r²SCAN+rVV10", "starting_structure": "a calculated one from the Alexandria database"}, "values": {"band_gap_eV": 0.0}, "ground_state": {"method": "r²SCAN+rVV10", "program": "dft", "energy_above_hull_meV_per_atom": 177, "band_gap_eV": 0.0, "band_gap_with_spin_orbit_eV": 0.0, "magnetic_order": "antiferromagnetic"}, "run_times": {"this_property": ["HSE06 single point with band energies, 2 runs (20 atoms, 75 k-points, bands at 3 k-points, spin-polarised): 85 s to 2.0 min each on 32 vCPUs (Intel Xeon).", "PBEsol+U single point, 2 runs (20 atoms, 8 k-points, spin-polarised): 7 to 15 s each on 4 vCPUs (Intel Xeon).", "PBEsol+U search for the lowest filling of the orbitals (20 atoms, 8 k-points, spin-polarised, light settings): 17 s on 4 vCPUs (Intel Xeon).", "Together these used 1.9 vCPU-hours."]}}